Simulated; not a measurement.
{"formula": "MgTiMoO6", "space_group": "P4_2nm", "property": "refractive index and optical absorption", "method": {"name": "r²SCAN by independent particles, moved to HSE06's gap, without excitons, local fields, phonons or spin–orbit coupling", "program": "dft", "known_error": "In our tests on 54 crystals with direct gaps over 1.2 eV, it missed the refractive index measured below the gap by 3% on average, while Abbe numbers were about a quarter too high, and absorption near the edge was often only half the measured."}, "notes": ["The onsets share the error of HSE06's gap. In our tests on 25 oxides of early transition metals to which it gave 2 to 4 eV, HSE06 missed the measured gap, mostly an edge of absorption, by 0.4 eV on average, and was usually too wide.", "The remaining notes are on the crystal's structure and ground state.", "The gap in r²SCAN is typically 20 to 30% too narrow, by our tests."], "values": {"refractive_index_at_long_wavelengths": 2.5, "electronic_permittivity": 6.23, "refractive_index_at_589_nm": 2.68, "refractive_index_at_589_nm_by_polarisation": {"across c": 2.67, "along c": 2.72}, "birefringence_at_long_wavelengths": 0.069, "birefringence_at_589_nm": 0.055, "abbe_number": null, "onset_of_direct_absorption_at_1_per_μm_eV": 3.1, "onset_above_band_gap_eV": 0.5, "onset_of_direct_absorption_at_10_per_μm_eV": 3.18, "direct_absorption_at_589_nm_per_μm": 0, "efficiency_of_an_ideal_solar_cell_0.5_μm_thick_by_direct_absorption_percent": 3.5}, "structure": {"cell": {"a": 4.651, "c": 8.913}, "sites": [["Mg", "2a", 0, 0, 0], ["Ti", "2a", 0, 0, 0.3303], ["Mo", "2a", 0, 0, 0.6665], ["O", "4c", 0.1876, 0.1876, 0.5017], ["O", "4c", 0.2017, 0.2017, 0.8175], ["O", "4c", 0.2065, 0.2065, 0.1747]], "relaxed_in": "r²SCAN", "starting_structure": "a calculated one from the Alexandria database"}, "ground_state": {"method": "r²SCAN", "program": "dft", "energy_above_hull_meV_per_atom": 78, "magnetic_order": "none"}, "notes_on_the_results": {"notes": ["Every transition is moved up by 0.89 eV, which makes the least direct gap 2.60 eV, as in HSE06. That is also its band gap.", "The transition across r²SCAN's least direct gap, at Γ, is forbidden or nearly so: its Kane energy 2|p|²/m is under 0.01 eV. The first transition at that point whose mean Kane energy is 1 eV or more lies 0.89 eV higher.", "Direct absorption that is under 1 per μm, but can still matter in a thick piece, begins at the least direct gap of 2.60 eV.", "The polarisations' onsets lie close together: their spread, from where one reaches 1 per μm to where all do, is 0.04 eV.", "Up to 10 eV, the mean ε₂, smoothed by 0.1 eV, has peaks of 9.9 at 4.6 eV, 8.0 at 5.6 eV and 5.7 at 8.9 eV.", "The mean index rises by 0.1795 from 656 to 486 nm, for an Abbe number of 9.4, which doesn't count, since the crystal absorbs at or near those wavelengths.", "Sunlight (AM1.5G) offers 5.0 mA/cm² above the band gap of 2.60 eV, of which a film 500 nm thick on a mirror, with no reflection at its front, absorbs 1.7. With only the radiative loss of a perfect absorber with that gap, a film's efficiency would be 3.5%."]}, "run_times": {"this_property": ["HSE06 single point with band energies (18 atoms, 75 k-points, bands at 5 k-points): 26 s on 16 vCPUs (AMD EPYC).", "r²SCAN single point with independent-particle optics (18 atoms, 100 k-points, 50-point k-mesh for the optics, 138 bands, k·p interpolation between the k-points): 54 s on 4 vCPUs (AMD EPYC).", "r²SCAN single point with independent-particle optics (18 atoms, 100 k-points, 1 k-point for the optics, 45 empty bands): 24 s on 4 vCPUs (AMD EPYC).", "Together these used 12 vCPU-minutes."]}}